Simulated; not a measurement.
{"what": "The passage of one Mg atom through monolayer 1H-MoTe₂ with two Te vacancies, one in each face and as close as they can be.", "series": ["Metals through monolayer 1H-MoTe₂ with two Te vacancies, one in each face and as close as they can be (the metal changes)", "Mg through openings in monolayer 1H-MoTe₂ (the opening changes)", "Mg through sheets with two chalcogen vacancies, one in each face and as close as they can be (the sheet changes)"], "method": "Plane-wave PAW DFT in our DFT code, with a smooth cutoff about 450 eV, Gaussian smearing of 0.01 eV, a dipole correction and a search for lower electronic states at each minimum and top. Structures, and every value that names no other method, are from r²SCAN+rVV10 on Γ alone, at its own lattice constant. The values of HSE06+rVV10, rev-vdW-DF2, RPBE are single points at those structures, and not their own minima or saddles. HSE06's rVV10 has our DFT code's own fitted damping. RPBE has no dispersion. Each value under energies includes the change that r²SCAN+rVV10 gave on a Γ-centred 3×3 k-mesh. The periodic cell is neutral, with one guest, and the sheet free-standing, with no substrate, metal film or field. Energies are static, with no zero-point or thermal terms, and with collinear spin and no spin–orbit coupling.", "search": "The learned potential PET-MAD-S 1.6 proposed the structures: it dropped the atom on up to ten spots of each face (or of one, where they're alike) and put it at 16 random places in the sheet, all within 2.6 Å of the defect's middle, and relaxed 14 ways through, of which 2 had their minima relaxed in DFT. The minima and tops given here were then relaxed in r²SCAN+rVV10, with every atom free and the cell fixed, the tops by a climbing elastic band. The atom was also dropped into the widest channel in r²SCAN+rVV10 itself. The path is the lowest over all those hops, which may be joined through copies by symmetry. Hops that looked far lower than the highest weren't climbed. No search was made for a path on which one of the sheet's atoms goes on in the guest's place, so a lower route may exist.", "lab_check": "The barriers are unchecked, as we found no measured one for a metal's passage through a known opening. Against related measurements, mostly on supported sheets or bulk crystals, r²SCAN+rVV10 missed two of our marks. Taking a top under the free atom's energy plus 0.3 eV as passable, it gave 4 of 5 reported outcomes (3 of them inferred with DFT's help), but not the only one that was blocked, Au at bilayer silica. For K on graphene it gave a binding 46% (0.46 eV) stronger, and a height just over 7% lower, than those on graphite, against marks of 25% and 7%. It met our marks on 6 bond lengths in graphene's holes (1.2% off on average; 4 are EXAFS fits of N-doped carbon powders) and on adatoms' sites and magnetism (5 of 6 right, but not Co's site).", "known_errors": "The search can miss a lower path or minimum. A second one, with other random starts and twice the effort, moved 5 of 58 random cases' barriers by over 0.1 eV: one down by 0.4 eV (53%), and four up by 8 to 14%. Another learned potential led DFT to a barrier over 0.1 eV lower in 2 of 27 (by 4 to 5%), and to such a deeper minimum in 1 of 28 (by 7% of its binding). Cells about twice as large moved 10 barriers by 0.05 eV on average (1.5% of their mean, but 45% of the smallest), and their binding energies by up to 7%, though the cases that depend most on the k-mesh weren't among them. In 4 cases VASP, on the same structures, differed by up to 0.02 eV in the barrier (at most 8%) and up to 0.13 eV in the binding energy (29% of that one).", "definitions": "A minimum counts if the guest has pulled none of the sheet's atoms from its place and lies within 3.4 Å of the defect's axis, or else only where no other was found. A landing is the lowest such one that an atom dropped from that side relaxed into, which can lie within the sheet, or at which the proposed paths stopped at over 2.3 Å from the middle on that side, if the way from there has the same top. A barrier is the path's top over that landing, so it leaves out the energy to get away again afterwards. The binding energy is the free atom's and the empty sheet's, less that of the deepest minimum that counts, which needn't lie on the path. A height is over the sheet's middle plane, as that lies about the atom. The solid metal is hcp Mg.", "doubts": ["Some of these results are doubtful; see the notes after them."], "empty_sheet": {"cell": "Mo21Te40", "unstrained_lattice_constant_A": 3.54, "faces_are_alike": true, "widest_straight_channel_radius_to_the_nuclei_A": 1.87, "cell_moment_muB": {"r²SCAN+rVV10": 0.0, "HSE06+rVV10": 0.0, "rev-vdW-DF2": 0.0, "RPBE": 0.0}, "highest_filled_and_lowest_empty_level_from_the_upper_vacuum_eV": {"r²SCAN+rVV10": [-5.1, -4.03], "HSE06+rVV10": [-5.35, -3.89]}, "about": "This is the lowest form that was found from starts near the plain cut. One whose atoms have hopped to other sites could be lower.", "largest_move_as_the_opening_relaxed_A": 0.45}, "free_atom_moment_muB": {"r²SCAN+rVV10": 0.0, "HSE06+rVV10": 0.0, "rev-vdW-DF2": 0.0, "RPBE": 0.0}, "outcome": "In r²SCAN+rVV10 the cell's moment is 0 μB at the upper landing and 2 at the top, so the barrier assumes that the spin changes freely on the way. In r²SCAN+rVV10 the opening holds the atom 1.1 eV more tightly than the perfect sheet does, so getting away costs more than passing. In its deepest minimum the guest has taken the site of one Mo, which it has pushed 2.2 Å away. That minimum still counts, as that atom keeps at least half of its bonds.", "energies": {"barrier_from_above_eV": {"r²SCAN+rVV10": 0.72, "HSE06+rVV10": 0.56, "rev-vdW-DF2": 0.94, "RPBE": 0.85}, "binding_energy_eV": {"r²SCAN+rVV10": 1.5, "HSE06+rVV10": 2.23, "rev-vdW-DF2": 0.89, "RPBE": 0.57}, "top_over_the_free_atom_eV": {"r²SCAN+rVV10": -0.78, "HSE06+rVV10": -1.14, "rev-vdW-DF2": -0.19, "RPBE": 0.05}, "top_over_the_deepest_minimum_eV": {"r²SCAN+rVV10": 0.72, "HSE06+rVV10": 1.09, "rev-vdW-DF2": 0.7, "RPBE": 0.62}, "deepest_minimum_over_the_solid_metal_eV": {"r²SCAN+rVV10": 0.31}, "top_over_the_solid_metal_eV": {"r²SCAN+rVV10": 1.03}, "deepest_minimum_over_an_adatom_on_the_perfect_sheet_eV": {"r²SCAN+rVV10": -1.15, "HSE06+rVV10": -1.85, "rev-vdW-DF2": -0.61, "RPBE": -0.56}, "top_over_an_adatom_on_the_perfect_sheet_eV": {"r²SCAN+rVV10": -0.43, "HSE06+rVV10": -0.76, "rev-vdW-DF2": 0.09, "RPBE": 0.06}}, "agreement": {"barrier_from_above": "The 4 functionals span 0.38 eV (53% of r²SCAN+rVV10's value), and agree on the sign.", "binding_energy": "The 4 functionals span 1.66 eV (111% of r²SCAN+rVV10's value), and agree on the sign.", "top_over_the_free_atom": "The 4 functionals span 1.19 eV (153% of r²SCAN+rVV10's value), and differ in sign."}, "rates": {"about": "log₁₀ of the passages a second of an atom at the upper landing, by Arrhenius's law with an assumed, and not calculated, attempt frequency of 10¹³ per second. It leaves out getting away on the far side, and the atom's leaving by easier ways.", "at_100_C": {"r²SCAN+rVV10": 3.3, "HSE06+rVV10": 5.4, "rev-vdW-DF2": 0.3, "RPBE": 1.5, "spread_in_decades": 5.1}, "at_400_C": {"r²SCAN+rVV10": 7.6, "HSE06+rVV10": 8.8, "rev-vdW-DF2": 6.0, "RPBE": 6.6, "spread_in_decades": 2.8}}, "landing_from_above": {"height_A": 2.15, "nearest_neighbours_A": {"Mo": [2.75, 2.78, 2.8]}, "guest_hirshfeld_moment_muB": 0.0, "guest_bader_charge_e": 1.48, "largest_move_of_a_sheet_atom_A": 0.3, "cell_moment_muB": {"r²SCAN+rVV10": 0.0, "HSE06+rVV10": 0.0, "rev-vdW-DF2": 0.0, "RPBE": 0.0}, "highest_filled_and_lowest_empty_level_from_the_upper_vacuum_eV": {"r²SCAN+rVV10": [-4.58, -3.96], "HSE06+rVV10": [-4.86, -3.84]}}, "deepest_minimum": {"height_A": -0.0, "nearest_neighbours_A": {"Mo": [2.72, 2.74, 2.95]}, "guest_hirshfeld_moment_muB": 0.0, "guest_bader_charge_e": 1.47, "sheet_bonds_opened": ["Mo–Mo from 2.76 to 5.44 Å", "Mo–Mo from 2.76 to 5.34 Å"], "sheet_bonds_made": ["Mo–Mo from 3.86 to 2.57 Å", "Mo–Mo from 3.86 to 2.61 Å", "Mo–Te from 4.87 to 2.84 Å", "Mo–Te from 4.87 to 2.84 Å"], "largest_move_of_a_sheet_atom_A": 2.17, "cell_moment_muB": {"r²SCAN+rVV10": 0.0, "HSE06+rVV10": 0.0, "rev-vdW-DF2": 0.0, "RPBE": 0.0}, "highest_filled_and_lowest_empty_level_from_the_upper_vacuum_eV": {"r²SCAN+rVV10": [-5.02, -4.51], "HSE06+rVV10": [-5.3, -4.52]}}, "top_of_the_path": {"height_A": 1.44, "nearest_neighbours_A": {"Mo": [2.82, 2.87, 2.87]}, "guest_hirshfeld_moment_muB": 0.06, "guest_bader_charge_e": 1.45, "sheet_bonds_opened": ["Mo–Mo from 2.76 to 4.73 Å", "Mo–Mo from 2.76 to 4.73 Å"], "sheet_bonds_made": ["Mo–Mo from 3.86 to 2.78 Å", "Mo–Mo from 3.86 to 2.78 Å"], "largest_move_of_a_sheet_atom_A": 1.63, "cell_moment_muB": {"r²SCAN+rVV10": 2.0, "HSE06+rVV10": 2.0, "rev-vdW-DF2": 2.0, "RPBE": 2.0}, "highest_filled_and_lowest_empty_level_from_the_upper_vacuum_eV": {"r²SCAN+rVV10": [-4.7, -4.31], "HSE06+rVV10": [-5.01, -4.38]}, "energy_of_bending_the_sheet_alone_eV": 2.15}, "path": {"about": "From above to below, in r²SCAN+rVV10, without the finer mesh. Energies count from the landing from above, and the images' include the smearing's entropy.", "steps": [{"minimum_eV": 0.0, "height_A": 2.15, "nearest_neighbours_A": {"Mo": [2.75, 2.78, 2.8]}}, {"hop": "climbed", "top_eV": 0.58, "images_height_A": [2.15, 2.15, 2.06, 1.81, 1.44, 0.72, -0.0], "images_eV": [0.0, 0.01, 0.06, 0.28, 0.58, -0.17, -0.19], "images_cell_moment_muB": [0.0, 0.0, 0.0, 2.0, 2.0, 0.0, 0.0]}, {"minimum_eV": -0.19, "height_A": -0.0, "nearest_neighbours_A": {"Mo": [2.72, 2.74, 2.95]}}, {"hop": "a copy of another by symmetry", "top_eV": 0.58, "images_height_A": [0.0, -0.72, -1.44, -1.81, -2.06, -2.15, -2.15], "images_eV": [-0.19, -0.17, 0.58, 0.28, 0.06, 0.01, 0.0], "images_cell_moment_muB": [0.0, 0.0, 2.0, 2.0, 0.0, 0.0, 0.0]}, {"minimum_eV": 0.0, "height_A": -2.15, "nearest_neighbours_A": {"Mo": [2.75, 2.78, 2.8]}}], "crosses_this_far_from_the_axis_A": 1.1, "higher_paths_tops_eV": [1.59]}, "structures": {"about": "Cartesian positions in Å, from r²SCAN+rVV10, of the guest and of 24 of the sheet's atoms about its way.", "cell": [[15.928, 3.065, 0.0], [-10.619, 12.261, 0.0], [0.0, 0.0, 18.0]], "empty": ["Mo -1.38 0.81 0.00", "Mo -3.51 4.02 0.00", "Te -1.70 2.90 1.77", "Te -1.70 2.90 -1.77", "Mo 3.48 -2.01 0.00", "Mo 1.39 0.79 0.00", "Te 3.36 0.02 1.77", "Te 3.36 0.02 -1.77", "Mo 0.00 4.02 0.00", "Te 1.70 2.88 1.77", "Te 1.70 2.88 -1.77", "Mo 5.24 1.03 0.00", "Mo 3.51 4.01 0.00", "Mo -1.73 -5.05 0.00", "Mo -3.48 -2.01 0.00", "Te -1.66 -2.92 1.77", "Te -1.66 -2.92 -1.77", "Mo -5.23 1.04 0.00", "Te -3.35 0.03 1.77", "Te -3.35 0.03 -1.77", "Mo 1.72 -5.05 0.00", "Mo -0.01 -1.60 0.00", "Te 1.65 -2.91 1.77", "Te 1.65 -2.91 -1.77"], "landing_from_above": ["Mg 0.15 0.11 2.14", "Mo -1.58 0.59 0.01", "Mo -3.47 3.99 0.01", "Te -1.63 2.83 1.73", "Te -1.64 2.83 -1.73", "Mo 3.55 -1.98 0.00", "Mo 1.59 0.92 -0.06", "Te 3.45 0.04 1.76", "Te 3.48 0.02 -1.79", "Mo 0.08 4.06 0.00", "Te 1.78 2.97 1.76", "Te 1.77 3.01 -1.80", "Mo 5.29 1.06 -0.01", "Mo 3.57 4.06 -0.01", "Mo -1.77 -5.06 0.01", "Mo -3.57 -2.06 0.01", "Te -1.79 -2.99 1.83", "Te -1.77 -2.98 -1.80", "Mo -5.26 1.01 0.01", "Te -3.48 -0.05 1.83", "Te -3.46 -0.04 -1.80", "Mo 1.72 -5.00 0.01", "Mo -0.28 -1.66 0.02", "Te 1.63 -2.84 1.74", "Te 1.62 -2.84 -1.73"], "deepest_minimum": ["Mg 0.73 0.86 0.00", "Mo -1.95 0.35 0.00", "Mo -3.46 3.89 0.00", "Te -1.60 2.66 1.68", "Te -1.60 2.66 -1.68", "Mo 3.70 -2.14 0.00", "Mo 3.27 1.87 0.00", "Te 3.59 -0.10 1.81", "Te 3.59 -0.10 -1.81", "Mo 0.01 4.26 0.00", "Te 1.77 3.21 1.82", "Te 1.77 3.21 -1.82", "Mo 5.57 0.72 0.00", "Mo 3.48 4.48 0.00", "Mo -1.80 -5.03 0.00", "Mo -3.69 -2.11 0.00", "Te -1.93 -3.02 1.90", "Te -1.93 -3.02 -1.90", "Mo -5.34 0.95 0.00", "Te -3.66 -0.14 1.92", "Te -3.66 -0.14 -1.92", "Mo 1.72 -4.93 0.00", "Mo -0.65 -1.75 0.00", "Te 1.52 -2.70 1.67", "Te 1.52 -2.70 -1.67"], "top_of_the_path": ["Mg 0.70 0.42 1.44", "Mo -1.79 0.43 0.02", "Mo -3.46 3.95 0.01", "Te -1.64 2.73 1.73", "Te -1.63 2.71 -1.69", "Mo 3.53 -1.94 -0.01", "Mo 2.78 1.63 -0.03", "Te 3.66 -0.06 1.95", "Te 3.62 -0.07 -1.95", "Mo 0.10 4.02 -0.01", "Te 1.79 3.23 1.95", "Te 1.78 3.21 -1.96", "Mo 5.43 0.78 -0.01", "Mo 3.42 4.33 -0.01", "Mo -1.81 -5.04 0.00", "Mo -3.61 -2.09 0.01", "Te -1.88 -3.03 1.88", "Te -1.87 -3.01 -1.88", "Mo -5.31 0.96 0.00", "Te -3.59 -0.10 1.87", "Te -3.56 -0.11 -1.87", "Mo 1.72 -4.96 0.01", "Mo -0.52 -1.76 0.02", "Te 1.55 -2.78 1.73", "Te 1.54 -2.77 -1.69"]}, "notes_on_the_results": {"doubts": ["The finer k-mesh moved r²SCAN+rVV10's barrier from 0.58 to 0.72 eV, so it probably depends on the cell's size too."]}, "run_times": ["relaxation with r²SCAN+rVV10 in our DFT code (3 atoms): 9 s on 8 vCPUs (AMD EPYC).", "starting structures, relaxed by the learned potential PET-MAD-S 1.6 (61 atoms): 36 s on 4 vCPUs (AMD EPYC).", "r²SCAN+rVV10 relaxations in our DFT code, with searches for lower electronic states, 21 runs (61 to 62 atoms): 117 to 1,394 s each on 16 vCPUs (AMD EPYC, Intel Xeon).", "a search for resting places and paths, by the learned potential PET-MAD-S 1.6 (62 atoms): 1,129 s on 8 vCPUs (AMD EPYC).", "r²SCAN+rVV10 climbing elastic band in our DFT code, with a search for lower electronic states at its top, 3 runs (62 atoms): 1,263 to 4,855 s each on 16 vCPUs (AMD EPYC, Intel Xeon).", "single points in our DFT code, with searches for lower electronic states, by r²SCAN+rVV10, rev-vdW-DF2, RPBE, 5 runs (1 to 62 atoms): 26 to 5,037 s each on 16 vCPUs (AMD EPYC, Intel Xeon).", "HSE06+rVV10 single point in our DFT code, started from r²SCAN+rVV10's, with searches for lower electronic states, 4 runs (1 to 62 atoms): 22 to 120 s each on one H100.", "single points in our DFT code, with searches for lower electronic states, by r²SCAN+rVV10 (61 atoms): 351 s on 16 vCPUs (Intel Xeon).", "HSE06+rVV10 single point in our DFT code, started from r²SCAN+rVV10's, with searches for lower electronic states (61 atoms): 58 s on one H200.", "r²SCAN+rVV10 relaxation of the solid metal in our DFT code (2 atoms): 8 s on 8 vCPUs (AMD EPYC)."]}